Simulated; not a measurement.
{"formula": "C9H17NO3", "space_group": "P-1", "property": "relaxed structure and formation energy", "method": {"name": "r²SCAN+rVV10", "program": "dft", "known_error": "On molecular and organic crystals with hydrogen in our tests, none with a Hubbard U, it put 14 formation energies 0.1 eV per atom below their measured enthalpies, and made volumes 5% too small, on average. Its competing phases and elements may have used any of our builds. Put on one zero, their energies agreed within 0.13 meV per atom in nine of ten, but about one magnetic run in fifty ended in another state."}, "notes": ["The hull is built from a list of measured and predicted phases of these elements, in the same method. Most of those were relaxed by a learned potential and then loosely by DFT, which in a few left the potential's cell as it was.", "The formation energy leaves out zero-point energy, which matters with so much hydrogen, and in our tests those of compounds rich in N–H bonds lay 0.06 to 0.19 eV per atom below their measured enthalpies.", "The cohesive energy is relative to free atoms, and not to free molecules.", "An organic compound can lie far above the hull and still keep, since its bonds change only over high barriers.", "The groups are judged by their atoms' distances, and leave out bonds to metals.", "A label such as C1 counts that element's sites, in the structure's order.", "The formation energy is relative to graphite, H₂ molecules, O₂ molecules and N₂ molecules.", "Our list of phases has no other structure of this formula, so none was compared.", "In a crystal of molecules, the gap in r²SCAN+rVV10 was typically 35 to 45% narrower than by G₀W₀ in our tests."], "values": {"formation_energy_eV_per_atom": -0.353, "energy_above_hull_meV_per_atom": 104, "cohesive_energy_eV_per_atom": 4.43, "band_gap_eV": 4.96, "gap_is_direct": false, "least_direct_gap_eV": 5.01, "density_g_per_cm3": 1.36, "volume_Å3_per_atom": 7.62, "magnetic_order": "none", "covalent_groups_of_non_metals_per_formula_unit": {"C9H17NO3": 1}, "dimensions_of_bonding": 0, "is_polar": false, "nearest_neighbours_Å": {"H–O": 0.98, "H–N": 1.03, "C–H": 1.09, "C–O": 1.26}, "neighbours": {"C1": "1 H at 1.10 Å, 1 O at 1.42 Å and 2 C at 1.52 and 1.53 Å", "C2, C3, C6, C7 and C9": "2 H at 1.09 to 1.10 Å (105 to 108° apart) and 2 C at 1.50 to 1.53 Å (C–C–C 109 to 115°)", "C4": "2 H at 1.09 and 1.10 Å (107° apart), 1 O at 1.43 Å and 1 C at 1.52 Å (O–C–C 112°)", "C5": "1 H at 1.10 Å, 1 N at 1.47 Å and 2 C at 1.52 Å", "C8": "1 O at 1.26 Å, 1 N at 1.33 Å (O–C–N 120°) and 1 C at 1.50 Å", "H1 and H4": "1 O at 0.98 to 0.99 Å, facing 1 O at 1.65 to 1.74 Å (O–H···O 173 to 178°)", "H2, H3, H5, H6, H7, H8, H9, H10, H11, H12, H13, H14, H16 and H17": "1 C at 1.09 to 1.10 Å", "H15": "1 N at 1.03 Å, facing 1 O at 1.89 Å (N–H···O 165°)", "O1 and O2": "1 H at 0.98 to 0.99 Å and 1 C at 1.42 to 1.43 Å", "O3": "1 C at 1.26 Å", "N": "1 H at 1.03 Å and 2 C at 1.33 and 1.47 Å (C–N–C 125°)"}, "lowest_mixture_of_other_formulas": [{"formula": "CH4", "space_group": "I-43m", "share_of_atoms": 0.333, "formation_energy_eV_per_atom": -0.258, "structure_is_from": "the Materials Project"}, {"formula": "NH3·H2O", "space_group": "Pbca", "share_of_atoms": 0.233, "formation_energy_eV_per_atom": -0.675}, {"formula": "C", "share_of_atoms": 0.233}, {"formula": "H2O", "space_group": "R-3", "share_of_atoms": 0.2, "formation_energy_eV_per_atom": -1.067, "structure_is_from": "the Materials Project"}], "energy_above_that_mixture_meV_per_atom": 104}, "structure": {"cell": {"a": 6.19, "b": 8.719, "c": 9.526, "alpha": 66.33, "beta": 88.86, "gamma": 77.05}, "sites": [["C", "2i", 0.0151, 0.2429, 0.1734], ["C", "2i", 0.049, 0.0479, 0.2535], ["C", "2i", 0.2181, 0.6677, 0.9069], ["C", "2i", 0.2616, 0.6967, 0.0498], ["C", "2i", 0.2835, 0.9552, 0.328], ["C", "2i", 0.3002, 0.3069, 0.6212], ["C", "2i", 0.3043, 0.7698, 0.4403], ["C", "2i", 0.3769, 0.1613, 0.7759], ["C", "2i", 0.4554, 0.3083, 0.4941], ["H", "2i", -0.0238, 0.7055, 0.1473], ["H", "2i", 0.0069, -0.0047, 0.1736], ["H", "2i", 0.0664, 0.9797, 0.6555], ["H", "2i", 0.0834, 0.4165, 0.2382], ["H", "2i", 0.1366, 0.2744, 0.0864], ["H", "2i", 0.133, 0.3025, 0.5901], ["H", "2i", 0.1929, 0.7656, 0.5314], ["H", "2i", 0.2384, 0.8344, 0.0221], ["H", "2i", 0.2413, 0.529, 0.9395], ["H", "2i", 0.2518, 0.6996, 0.379], ["H", "2i", 0.2775, 0.4249, 0.6409], ["H", "2i", 0.3415, 0.7108, 0.8246], ["H", "2i", 0.3314, 0.0264, 0.39], ["H", "2i", 0.4077, 0.2344, 0.4355], ["H", "2i", 0.3871, 0.0442, 0.097], ["H", "2i", 0.4339, 0.6344, 0.0966], ["H", "2i", 0.4318, 0.4397, 0.4068], ["O", "2i", 0.0551, 0.3008, 0.2881], ["O", "2i", 0.1241, 0.6244, 0.1689], ["O", "2i", 0.2674, 0.1549, 0.89], ["N", "2i", 0.4384, 0.9586, 0.2081]], "relaxed_in": "r²SCAN+rVV10", "before_relaxation": {"source": "a measured one from the Crystallography Open Database", "space_group": "P-1", "cell": {"a": 6.16, "b": 8.885, "c": 9.942, "alpha": 65.3, "beta": 88.44, "gamma": 77.37}, "sites": [["C", "2i", 0.018, 0.238, 0.1734], ["C", "2i", 0.054, 0.0455, 0.2545], ["C", "2i", 0.2159, 0.6751, 0.9024], ["C", "2i", 0.2618, 0.7002, 0.0397], ["C", "2i", 0.2915, 0.9561, 0.3209], ["C", "2i", 0.3013, 0.3088, 0.6336], ["C", "2i", 0.3152, 0.7756, 0.4374], ["C", "2i", 0.3776, 0.164, 0.7832], ["C", "2i", 0.441, 0.3004, 0.5075], ["H", "2i", 0.001, 0.692, 0.141], ["H", "2i", 0.0159, 0.001, 0.1842], ["H", "2i", 0.0491, 0.9822, 0.6651], ["H", "2i", 0.085, 0.391, 0.24], ["H", "2i", 0.1302, 0.2667, 0.0975], ["H", "2i", 0.1454, 0.3119, 0.6087], ["H", "2i", 0.2243, 0.7752, 0.5211], ["H", "2i", 0.2314, 0.8235, 0.0139], ["H", "2i", 0.2403, 0.5516, 0.9303], ["H", "2i", 0.2616, 0.7069, 0.3943], ["H", "2i", 0.3018, 0.4167, 0.6405], ["H", "2i", 0.3256, 0.7187, 0.8299], ["H", "2i", 0.3431, 0.0228, 0.3684], ["H", "2i", 0.3874, 0.2299, 0.4664], ["H", "2i", 0.395, 0.028, 0.1084], ["H", "2i", 0.4215, 0.6512, 0.0741], ["H", "2i", 0.4248, 0.4163, 0.4272], ["O", "2i", 0.057, 0.2948, 0.2839], ["O", "2i", 0.129, 0.6223, 0.1574], ["O", "2i", 0.2698, 0.1582, 0.8934], ["N", "2i", 0.4393, 0.954, 0.2022]]}}, "measured": ["Measured at 110 K: a = 6.160 Å, b = 8.885 Å, c = 9.942 Å, α = 65.30°, β = 88.44° and γ = 77.37° (Maio et al., Organic letters, 2007; COD 1505438). The relaxed volume is 4.9% smaller. In the measured cell, the relaxed fractional coordinates put every atom but H within 0.16 Å of its measured place, and every H within 0.32 Å. A measured place of H is often rough, above all where it was found with X-rays, which hardly see H and put it too near the atom that it is bonded to."], "notes_on_the_results": {"notes": ["DFT reaches this structure both by itself and after a learned potential has taken the relaxation's first steps. No distortion of lower symmetry was looked for, except any that an order of spins or orbitals brings, so the crystal may be unstable against one.", "The strongest bonds, judged by their lengths, form separate C₉H₁₇O₃N groups, and the shortest contact between those is H–O at 1.65 Å. Between atoms other than H it is O–O at 2.64 Å.", "No moments survive from a start with parallel spins.", "The band gap is indirect, from the zone-boundary point k = (0, 0.5, 0.5) to the zone-boundary point k = (0.5, 0.5, 0). The least direct gap lies at the zone-boundary point k = (0.5, 0.5, 0). Here k is in the reciprocal axes of the conventional cell."]}, "run_times": {"relaxation_and_ground_state": ["The learned potential PET-MAD, first guess at the structure, which DFT may not use (60 atoms): 54 s on 4 vCPUs (AMD EPYC).", "r²SCAN+rVV10 single point, 2 runs (60 atoms, 24 k-points, spin-polarised): 12 s each on 16 vCPUs (AMD EPYC).", "r²SCAN+rVV10 relaxation, 4 runs (60 atoms): from 17 s (18 k-points, 11 steps) to 40 s (24 k-points, 15 steps) on 16 vCPUs (AMD EPYC), summing to 1.8 min.", "r²SCAN+rVV10 single point with band energies, 2 runs (60 atoms, 24 k-points): 13 s (bands at 75 k-points) and 19 s (bands at 117 k-points) on 16 vCPUs (AMD EPYC).", "Together these used 48 vCPU-minutes."]}}